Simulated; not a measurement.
{"formula": "SrSeO4", "space_group": "P2_1/c", "property": "doping limits", "method": {"name": "r²SCAN supercells of the charged native defects, at one k-point, corrected for their size, and set against HSE06's band edges", "program": "VASP 6.6.1, with our DFT code for the band edges and the permittivity, and pydefect 0.10.1 for the correction", "known_error": "Where two crystals' limits differed by 0.75 eV or more, the one with the lower value had reached the higher measured carrier density in 26 of 26 p-type pairs, mostly against three oxides, and 36 of 47 n-type ones, and in wide gaps the limits can be too hopeful by 0.7 eV or more."}, "notes": ["The limits are from vacancies of Sr, Se and O; the vacancy of a whole SeO₄ ion; interstitial Sr, Se and O; the antisites O on Sr, O on Se, Sr on O, Se on O and Se on Sr. Of the sites of O, only three were calculated. Net charges are in brackets, with any spin. With its electrons paired, each is taken at its usual charges, or, if it has none, at growing charges of both signs, up to one that is too great for it, and beyond 4 only as far as its ions' full charges lead. Unpaired electrons are tried where one of those states has a level for them. A listed state needn't be the defect's stable one anywhere in the gap, and at a high charge may include carriers that the host traps beside it. No molecular ion was calculated as an interstitial. The supercell has 72 atoms, and its images lie 10.1 Å apart. There, at one mean-value k-point, away from Γ, VASP relaxed 116 defect structures with PBEsol, and then, with r²SCAN, each defect's best at each charge that it held. A relaxation stops, often at its first step in the second functional, once it is predicted to gain under 4 meV more in the first or 8 meV in the second, and that gain is counted. One that runs out of steps may have up to 50 meV left. The size correction (after Kumagai and Oba) uses a static permittivity of 7.4 to 9.6 by axis.", "A limit is the Fermi level at which the first of these native defects costs nothing, and says nothing of whether a dopant dissolves or is shallow.", "The remaining notes are on the crystal's structure and ground state.", "The gap in r²SCAN is typically 20 to 30% too narrow, by our tests."], "caution": "Some of these results are doubtful; see the notes after them.", "values": {"host_band_gap_eV": 5.96, "p_type_limit_above_valence_band_eV": 1.8, "n_type_limit_below_conduction_band_eV": null, "growth_for_these_limits": "the one that needs the least gas", "are_only_lower_bounds": true}, "structure": {"cell": {"a": 6.871, "b": 7.355, "c": 8.665, "beta": 127.03}, "sites": [["Sr", "4e", 0.1787, 0.1567, 0.2795], ["Se", "4e", 0.3085, 0.665, 0.1935], ["O", "4e", 0.1165, 0.6621, 0.6148], ["O", "4e", 0.1913, 0.5047, 0.2469], ["O", "4e", 0.3287, 0.6099, 0.0194], ["O", "4e", 0.4108, 0.2152, 0.1241]], "relaxed_in": "r²SCAN", "starting_structure": "a measured one from the Crystallography Open Database"}, "ground_state": {"method": "r²SCAN", "program": "our DFT code", "energy_above_hull_meV_per_atom": 0, "magnetic_order": "none"}, "notes_on_the_results": {"notes": ["Aligned by the mean electrostatic potential, HSE06's valence-band top lies 0.84 eV below r²SCAN's, and its conduction-band bottom 0.48 eV above r²SCAN's, whose gap is 4.65 eV with the supercell's settings. The chemical potentials are bounded by the crystal's competing phases, calculated in our DFT code with r²SCAN at 0 K, and by O₂ at 1000 K and 1 bar, with free energies from CODATA and the NIST-JANAF tables. Any lower form of its own formula is ignored.", "p-type limit: 1.80 eV, counted from the valence-band top into the gap. With the Fermi level there, the SeO₄ vacancy (2+) costs nothing. This is with chemical potentials, counted from the elements at 0 K, of −6.99 eV for Sr, −0.65 eV for Se and −0.88 eV for O, in equilibrium with solid SrSeO₃ from the Materials Project and solid SrSe₂O₅ from the Materials Project. By these energies the crystal can't form from O₂ at 1000 K and 1 bar (−1.10 eV for O), so the growth that needs the least of that gas is taken, whether or not it is the best. For p-type doping it is usually the worst.", "In that growth, with the Fermi level at the valence-band top, the formation energies, in the order in which the donors would pin it, are −3.60 eV for the SeO₄ vacancy (2+), −2.87 eV for the O vacancy (2+), −1.10 eV for the O vacancy (+, spin 1/2), −3.27 eV for Se on O (4+), −2.44 eV for Se on O (3+, spin 1/2), −1.41 eV for interstitial Sr (2+), −1.38 eV for Sr on O (2+), −2.00 eV for Sr on O (3+, spin 1/2), −2.60 eV for Sr on O (4+), −1.93 eV for interstitial Se (3+, spin 1/2), −1.03 eV for Se on Sr (2+), −1.91 eV for interstitial Se (4+), −0.86 eV for Se on O (2+), −2.21 eV for Se on O (6+), 1.17 eV for Se on O (+, spin 1/2), 2.21 eV for interstitial Sr (+, spin 1/2), 2.21 eV for Sr on O (+, spin 1/2), 7.08 eV for O on Sr (2+, spin 1) and 8.58 eV for O on Se (+, spin 1/2). Where a defect costs more at a greater charge, by these energies it never takes that charge with the Fermi level in the gap. For a lower form of Se on O (6+) and Se on O (5+) there is only a rough estimate from PBEsol, by which each would pin the Fermi level later. Around the SeO₄ vacancy (2+), its 7 nearest Sr (at first 3.38 to 4.03 Å away) move about 0.15 Å outwards, counted from where the ion's middle was.", "n-type limit: not settled, since a calculation gave no energy for interstitial O (2−) and the whole cell rearranged around Sr on O (4−), which might pin first. The structures that did settle put it at 0.80 eV or more, counted from the conduction-band bottom into the gap. With the Fermi level at that value, the Sr vacancy (2−) costs nothing. This is with chemical potentials, counted from the elements at 0 K, of −5.15 eV for Sr, −2.49 eV for Se and −0.88 eV for O, in equilibrium with solid SrSeO₃ from the Materials Project and solid Sr₃SeO₆ (structure by analogy). By these energies the crystal can't form from O₂ at 1000 K and 1 bar (−1.10 eV for O), so the growth that needs the least of that gas is taken, whether or not it is the best. For p-type doping it is usually the worst. The limit depends on how stable solid Sr₃SeO₆ really is, for which only a predicted structure was used.", "In that growth, with the Fermi level at the conduction-band bottom, the formation energies, in the order in which the acceptors would pin it, are −1.60 eV for the Sr vacancy (2−), −3.10 eV for the Se vacancy (5−, spin 1/2), −3.27 eV for the Se vacancy (6−), −0.52 eV for O on Se (4−), −0.30 eV for O on Se (3−, spin 1/2), 0.01 eV for O on Sr (3−, spin 1/2), 0.47 eV for Se on O (4−), 0.56 eV for Se on O (3−, spin 1/2), 0.38 eV for O on Sr (2−, spin 1), 0.40 eV for Sr on O (2−), 1.13 eV for O on Sr (4−), 1.30 eV for O on Se (2−), 2.09 eV for Se on O (2−), 2.18 eV for Sr on O (−, spin 1/2), 3.62 eV for Se on O (−, spin 1/2), 3.63 eV for the Sr vacancy (−, spin 1/2), 3.65 eV for O on Sr (−, spin 1/2) and 4.06 eV for O on Se (−, spin 1/2). Where a defect costs more at a greater charge, by these energies it never takes that charge with the Fermi level in the gap. For a lower form of O on Sr (4−), O on Se (6−), O on Se (8−) and a lower form of Se on O (4−) there is only a rough estimate from PBEsol, by which each would pin the Fermi level later. Around the Sr vacancy (2−), its 9 nearest O (at first 2.57 to 2.99 Å away) move by 0.1 to 0.3 Å outwards.", "HSE06 often falls short in a gap this wide. DD-RSH-CAM, a hybrid whose exact exchange follows the crystal's screening in r²SCAN, puts the band edges 8.6 eV apart, by our DFT code and without spin–orbit coupling. In oxides that is often 0.5 eV or more too wide. With its edges in place of HSE06's, the same defects would give a p-type limit of 3.55 eV. That can't be trusted across so large a difference, but the limits from HSE06 are probably too hopeful.", "The O vacancy (3+), interstitial Se (6+), interstitial Se (5+), O on Sr (4+), O on Sr (+), O on Sr (3+), O on Se (2+), Se on O (8+), Se on O (7+), Se on Sr (4+), Se on Sr (+) and Se on Sr (3+) are left out, since each doesn't hold that charge here, and takes electrons from the valence band or from distant atoms. Whether a defect holds a charge was tested only in PBEsol or r²SCAN, so a state that is left out might be held with the Fermi level between r²SCAN's band edge and HSE06's. A hole or an electron in a wide orbital that is made of a band's own states is taken to move with that band's edge from r²SCAN to HSE06. The formation energies above include that change, which is 1.69 eV for O on Sr (2+, spin 1) and 0.84 eV for the Sr vacancy (−, spin 1/2)."]}, "run_times": {"this_property": ["Our DFT code, r²SCAN single point (24 atoms, 36 k-points): 11 s on 4 vCPUs (AMD EPYC).", "Our DFT code, HSE06 single point with band energies (24 atoms, 20 k-points, bands at 1 k-point): 1.7 min on 16 vCPUs (Intel Xeon).", "Our DFT code, r²SCAN single point with band energies (24 atoms, 60 k-points, bands at 4 k-points): 24 s on 4 vCPUs (Intel Xeon Platinum 8488C).", "Our DFT code, r²SCAN DFPT Γ-point phonons, permittivity and Born charges with their ground state (24 atoms, 36 k-points, further k-points of its own for the field's response): 53 s on 16 vCPUs (AMD EPYC).", "pydefect, finite-size charge corrections, 155 runs: 2 to 5 s each on 4 vCPUs (AMD EPYC), summing to 8.9 min.", "Our DFT code, r²SCAN DFPT permittivity and Born charges with their ground state (24 atoms, 36 k-points, further k-points of its own for the field's response): 16 s on 16 vCPUs (AMD EPYC).", "Our DFT code, RPA@r²SCAN dielectric matrix at one q-point with its ground state (24 atoms, 2 k-points, 1,458 empty bands, 150 eV screening cutoff): 26 s on 16 vCPUs (AMD EPYC).", "Our DFT code, DD-RSH-CAM single point (24 atoms, 20 k-points): 1.8 min on 16 vCPUs (Intel Xeon).", "Our DFT code, DD-RSH-CAM's screened stand-in single point with band energies (24 atoms, 20 k-points, bands at 1 k-point): 2.6 min on 16 vCPUs (Intel Xeon).", "Its runs, timed or not, include those on the perfect crystal, and any on an element, but not those behind its hull of competing phases."]}}